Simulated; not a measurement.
{"material": "Cmcm SrSn(010) on P-6m2 WC(11-20)", "family": "joints between two conductors", "design": {"substrate": "WC", "film": "SrSn", "fit": 1}, "method": "One abrupt interface between two stoichiometric slabs in vacuum, at 0 K, with the film strained to the substrate. Indices are on the axes of each space group's standard setting. Each crystal was relaxed beforehand in r²SCAN+rVV10 in VASP. The learned potential PET-MAD ranked its faces and endings, and with D3 chose the arrangement, and but for magnetic metals and some other magnets set the film's thinning and inner displacements and each slab's far face, which DFT holds as they are. r²SCAN+rVV10 in our DFT code (PAW, 480 eV, dipole correction) relaxed up to 6 Å on each side of the interface, and the same atoms of each slab alone, for up to three pairs of endings. The values are those of the pair with the highest work of separation less the cost of its two cuts, which is the potential's less what the bare slabs gain in DFT.", "check_against_measurements": {"summary": "The works were compared with published values for 30 pairs. The 6 pairs of solid elements, whose values rest on estimated surface energies, were 0.27 J/m² off (root mean square), but the 24 of a metal on a carbide, nitride or boride, mostly measured as liquid drops and then raised by 28% (the median by which the solid metals' calculated surface energies exceed their liquids' measured surface tensions), were 1.3 J/m² too high on average, and their differences hardly beat predicting none (1.15 against 1.26 J/m²). The work functions of 41 faces, nearly all of elements, were 0.31 eV off, and 0.11 eV too low on average. Works between other compounds, and the distance, are unchecked. About a fifth of the library was added after this comparison: most of its magnets, ordered alloys and semimetals, every crystal of over 24 atoms, and those with Pr, Nd or a noble gas.", "properties": {"work of separation": {"bar": "missed, with an error in a change of 1.18 J/m², against a bar of 0.45 and 1.44 for predicting no change", "least_change_taken_as_resolved": "1.45 J/m²"}, "contact potential": {"bar": "missed, with an error in a change of 0.41 eV, against a bar of 0.30 and 0.82 for predicting no change", "least_change_taken_as_resolved": "0.45 eV"}}}, "warnings": ["Nothing tests how far the two crystals would react in time, or whether this interface could be grown. Other faces, endings or oxygen contents can give very different values."], "substrate": {"formula": "WC", "space_group": "P-6m2", "lattice_lengths_A": [2.905, 2.905, 2.833], "face": "(11-20)", "cells_in_the_ending": 1, "outer_planes_before_relaxing": "WC, WC at 1.5 Å, WC at 2.9 Å", "on_the_relaxed_bare_face": "each element's outermost atom lies at a depth of 0.0 Å for W and 0.1 Å for C", "bare_work_function_eV": 4.81}, "film": {"formula": "SrSn", "space_group": "Cmcm", "lattice_lengths_A": [5.071, 12.067, 4.5], "face": "(010)", "cells_in_the_ending": 1, "outer_planes_before_relaxing": "Sr, Sn at 0.7 Å, Sn at 2.6 Å", "on_the_relaxed_bare_face": "each element's outermost atom lies at a depth of 0.0 Å for Sr and 0.5 Å for Sn", "note": "The lattice lengths are the unstrained crystal's, and the bare levels the strained film's.", "bare_work_function_eV": 2.23}, "fit": "3 cells of SrSn(010) on 5 of WC(11-20), with [100] along [1-100], in 71.3 Å² and 104 atoms; the film is strained by +4.9% and −0.8% in the plane and −1.0% along its normal", "values": {"work_of_separation_J_per_m2": 2.23, "shortest_distance_across_A": 2.58, "contact_potential_eV": -2.59}, "standard_errors": {}, "definitions": {"work_of_separation_J_per_m2": "The energy to part the interface into two relaxed slabs, with the film still strained.", "shortest_distance_across_A": "The shortest distance between an atom of the substrate and one of the film.", "contact_potential_eV": "The film's work function less the substrate's, on the bare faces that join."}, "search": ["the learned potential PET-MAD, with D3's dispersion, relaxed 32 placings, and has a work of separation of 2.30 J/m² for this one", "WC ends, before relaxing and in one cell of its face, in WC, WC at 1.5 Å, WC at 2.9 Å", "SrSn ends, before relaxing and in one cell of its face, in Sr, Sn at 0.7 Å, Sn at 2.6 Å"], "other_endings": [], "bonding": "shortest distance across 2.58 Å (Sr–C, the film's atom first); contacts within 1.17 times their covalent radii and 0.7 Å of both atoms' shortest: Sr–C 5.6 per nm² at 2.58–2.81 Å, Sn–W 5.6 per nm² at 2.86–3.12 Å, Sr–W 2.8 per nm² at 3.30–3.43 Å", "structure": {"cell_A": [[0.0, 5.031, 0.0], [-14.164, 0.0, 0.0], [0.0, 0.0, 34.56]], "symbols": "W C W C W C W C W C W C W C W C W C W C W C W C W C W C W C W C W C W C W C W C W C W C W C W C W C W C W C W C W C W C W C W C W C W C W C W C W C W C W C W C Sr Sn Sn Sr Sr Sn Sn Sr Sr Sn Sn Sr Sr Sn Sn Sr Sr Sn Sn Sr Sr Sn Sn Sr", "substrate_atoms": 80, "positions_from_the_learned_potential_A": [[-11.33, 2.42, 6.67], [-9.91, 0.96, 6.71], [-11.33, 0.01, 7.97], [-9.92, 3.36, 8.0], [-11.33, 2.53, 9.47], [-9.92, 0.84, 9.47], [-11.33, 5.03, 10.92], [-9.92, 3.35, 10.92], [-11.33, 2.52, 12.39], [-9.92, 0.83, 12.38], [-11.33, 0.01, 13.84], [-9.92, 3.36, 13.82], [-11.33, 2.52, 15.32], [-9.92, 0.85, 15.29], [-11.31, 4.94, 16.65], [-9.91, 3.44, 16.58], [-8.5, 2.42, 6.67], [-7.08, 0.96, 6.71], [-8.5, 0.01, 7.97], [-7.08, 3.36, 8.0], [-8.5, 2.53, 9.47], [-7.08, 0.84, 9.47], [-8.5, 5.03, 10.92], [-7.08, 3.35, 10.92], [-8.5, 2.52, 12.39], [-7.09, 0.84, 12.38], [-8.49, 0.01, 13.83], [-7.08, 3.36, 13.82], [-8.5, 2.52, 15.32], [-7.07, 0.85, 15.32], [-8.51, 4.95, 16.65], [-7.08, 3.5, 16.57], [-5.67, 2.42, 6.67], [-4.25, 0.96, 6.71], [-5.66, 0.01, 7.97], [-4.25, 3.36, 8.0], [-5.67, 2.53, 9.47], [-4.25, 0.84, 9.47], [-5.66, 5.03, 10.92], [-4.25, 3.35, 10.92], [-5.67, 2.52, 12.39], [-4.25, 0.84, 12.38], [-5.67, 0.01, 13.84], [-4.25, 3.36, 13.82], [-5.66, 2.53, 15.33], [-4.26, 0.85, 15.3], [-5.65, 4.95, 16.71], [-4.24, 3.46, 16.58], [-2.83, 2.42, 6.67], [-1.42, 0.96, 6.71], [-2.83, 0.01, 7.97], [-1.42, 3.36, 8.0], [-2.83, 2.53, 9.47], [-1.42, 0.84, 9.47], [-2.83, 5.03, 10.92], [-1.42, 3.35, 10.92], [-2.83, 2.52, 12.38], [-1.42, 0.83, 12.38], [-2.83, 0.01, 13.83], [-1.41, 3.35, 13.82], [-2.83, 2.52, 15.31], [-1.4, 0.85, 15.29], [-2.83, 4.94, 16.6], [-1.43, 3.46, 16.58], [-0.0, 2.42, 6.67], [-12.75, 0.96, 6.71], [-14.16, 0.01, 7.97], [-12.75, 3.36, 8.0], [-14.16, 2.53, 9.47], [-12.75, 0.84, 9.47], [-14.16, 5.03, 10.92], [-12.75, 3.35, 10.92], [-14.16, 2.52, 12.39], [-12.75, 0.84, 12.38], [-14.16, 0.01, 13.84], [-12.75, 3.36, 13.82], [-14.16, 2.52, 15.33], [-12.76, 0.85, 15.32], [-0.01, 4.95, 16.71], [-12.75, 3.5, 16.57], [-9.94, 0.04, 27.89], [-12.3, 2.56, 27.39], [-9.94, 2.56, 25.46], [-12.3, 0.04, 24.78], [-9.94, 2.55, 22.05], [-12.26, 0.01, 21.4], [-9.94, 0.2, 19.35], [-12.37, 2.5, 18.88], [-0.5, 0.04, 27.89], [-2.86, 2.56, 27.39], [-0.5, 2.56, 25.46], [-2.86, 0.04, 24.78], [-0.49, 2.55, 22.05], [-2.86, 5.02, 21.38], [-0.52, 0.09, 19.53], [-2.86, 2.51, 18.8], [-5.22, 0.04, 27.89], [-7.58, 2.56, 27.39], [-5.22, 2.56, 25.46], [-7.58, 0.04, 24.78], [-5.23, 2.55, 22.05], [-7.63, 0.0, 21.39], [-5.2, 0.09, 19.54], [-7.5, 2.5, 18.87]], "relaxed_positions_A": [[-11.33, 2.42, 6.67], [-9.91, 0.96, 6.71], [-11.33, 0.01, 7.97], [-9.92, 3.36, 8.0], [-11.33, 2.53, 9.47], [-9.92, 0.84, 9.47], [-11.33, 5.03, 10.92], [-9.92, 3.35, 10.92], [-11.33, 2.51, 12.38], [-9.92, 0.84, 12.37], [-11.33, 0.0, 13.82], [-9.92, 3.35, 13.82], [-11.34, 2.52, 15.3], [-9.92, 0.85, 15.27], [-11.31, 4.98, 16.66], [-9.91, 3.45, 16.58], [-8.5, 2.42, 6.67], [-7.08, 0.96, 6.71], [-8.5, 0.01, 7.97], [-7.08, 3.36, 8.0], [-8.5, 2.53, 9.47], [-7.08, 0.84, 9.47], [-8.5, 5.03, 10.92], [-7.08, 3.35, 10.92], [-8.5, 2.52, 12.38], [-7.08, 0.84, 12.37], [-8.5, 0.0, 13.82], [-7.08, 3.36, 13.82], [-8.49, 2.52, 15.3], [-7.07, 0.85, 15.3], [-8.52, 4.98, 16.65], [-7.08, 3.53, 16.55], [-5.67, 2.42, 6.67], [-4.25, 0.96, 6.71], [-5.66, 0.01, 7.97], [-4.25, 3.36, 8.0], [-5.67, 2.53, 9.47], [-4.25, 0.84, 9.47], [-5.66, 5.03, 10.92], [-4.25, 3.35, 10.92], [-5.67, 2.52, 12.38], [-4.25, 0.84, 12.36], [-5.67, 0.01, 13.82], [-4.26, 3.36, 13.82], [-5.67, 2.53, 15.31], [-4.27, 0.86, 15.27], [-5.64, 4.99, 16.72], [-4.23, 3.48, 16.57], [-2.83, 2.42, 6.67], [-1.42, 0.96, 6.71], [-2.83, 0.01, 7.97], [-1.42, 3.36, 8.0], [-2.83, 2.53, 9.47], [-1.42, 0.84, 9.47], [-2.83, 5.03, 10.92], [-1.42, 3.35, 10.92], [-2.83, 2.52, 12.37], [-1.42, 0.84, 12.36], [-2.83, 0.0, 13.81], [-1.41, 3.36, 13.82], [-2.83, 2.52, 15.29], [-1.4, 0.86, 15.27], [-2.83, 4.98, 16.58], [-1.44, 3.47, 16.57], [-0.0, 2.42, 6.67], [-12.75, 0.96, 6.71], [-14.16, 0.01, 7.97], [-12.75, 3.36, 8.0], [-14.16, 2.53, 9.47], [-12.75, 0.84, 9.47], [-14.16, 5.03, 10.92], [-12.75, 3.35, 10.92], [-14.16, 2.52, 12.38], [-12.75, 0.84, 12.37], [-14.16, 0.01, 13.82], [-12.75, 3.36, 13.83], [-14.16, 2.53, 15.31], [-12.76, 0.85, 15.3], [-0.03, 4.99, 16.72], [-12.75, 3.53, 16.56], [-9.95, 0.04, 27.93], [-12.31, 2.56, 27.43], [-9.95, 2.56, 25.51], [-12.31, 0.04, 24.82], [-9.95, 2.58, 22.06], [-12.27, 0.06, 21.46], [-9.95, 0.1, 19.41], [-12.32, 2.5, 18.89], [-0.5, 0.04, 27.93], [-2.87, 2.56, 27.43], [-0.5, 2.56, 25.51], [-2.87, 0.04, 24.82], [-0.49, 2.58, 22.06], [-2.86, 5.07, 21.39], [-0.48, 0.07, 19.55], [-2.86, 2.55, 18.81], [-5.23, 0.04, 27.93], [-7.59, 2.56, 27.43], [-5.23, 2.56, 25.51], [-7.59, 0.04, 24.82], [-5.23, 2.57, 22.06], [-7.63, 0.05, 21.44], [-5.24, 0.07, 19.55], [-7.57, 2.5, 18.88]], "largest_force_eV_per_A": 0.035}, "run_times": ["structure search with the learned potential PET-MAD and D3 (104 atoms): 136 s on 16 vCPUs (Intel Xeon).", "r²SCAN+rVV10 relaxation of a slab in our DFT code, 2 runs (80 to 104 atoms): 274 to 369 s each on 16 vCPUs (Intel Xeon).", "r²SCAN+rVV10 single point of a slab in our DFT code, 2 runs (80 to 104 atoms): 54 to 134 s each on 16 vCPUs (Intel Xeon).", "r²SCAN+rVV10 relaxation of a slab in our DFT code (24 atoms): 122 s on 16 vCPUs (Intel Xeon).", "r²SCAN+rVV10 single point of a slab in our DFT code (24 atoms): 41 s on 16 vCPUs (Intel Xeon)."]}